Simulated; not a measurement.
{"formula": "ZnCr2O4", "space_group": "Fd-3m", "property": "the optical frequencies, with the atoms that move in each", "method": {"name": "lattice dynamics at Γ, starting from the crystal as relaxed in B3LYP", "program": "our DFT code", "run_in": "B3LYP", "as_run": ["Our DFT code calculated the vibrations at Γ by perturbation theory in B3LYP, for the relaxed crystal, in its magnetic order and averaged over that order's domains. The force constants come from a coarser k-mesh than usual, on which soft polar vibrations come out too soft."], "in_general": "The harmonic frequencies at the zone centre of the primitive cell are calculated in the ground state's own method and magnetic order, for a metal or an insulator. They leave out the longitudinal shift, anharmonicity and the rest of the zone, so they can't show that a crystal is stable. Against 15 or more crystals' measurements, r²SCAN's and HSE06's highest frequency was typically 2 or 3% off, more if soft. Our DFT code gives the force constants, or VASP the forces on displaced atoms, from which our own scripts take them. The scripts impose the crystal's symmetry and the acoustic sum rule, and find the modes."}, "notes": ["Our DFT code calculated the vibrations at Γ by perturbation theory in B3LYP, for the relaxed crystal, in its magnetic order and averaged over that order's domains. The force constants come from a coarser k-mesh than usual, on which soft polar vibrations come out too soft."], "structure": {"origin_choice": 2, "cell": {"a": 8.395}, "sites": [["Zn", "8a", 0.125, 0.125, 0.125], ["Cr", "16d", 0.5, 0.5, 0.5], ["O", "32e", 0.2619, 0.2619, 0.2619]], "relaxed_in": "B3LYP", "starting_structure": "a measured one from the Crystallography Open Database"}, "values": {"lowest_optical_vibration_at_Γ_in_cm⁻¹": 183, "highest_vibration_at_Γ_without_the_longitudinal_shift_in_cm⁻¹": 682}, "notes_on_the_results": {"notes": ["Optical vibrations at Γ in cm⁻¹, each with the element that has the largest share of its kinetic energy: 183 (×3, 96% Zn), 186 (×3, 59% Zn), 212 (×3, 82% Cr), 305 (×2, 100% Cr), 360 (×3, 72% Cr), 423 (×3, 100% O), 444 (×3, 82% O), 446 (×2, 100% O), 460 (95% Cr), 470 (×3, 68% O), 488 (×2, 100% O), 492 (×3, 96% O), 588 (×3, 76% O), 601 (×3, 100% O), 643 (95% O), 682 (100% O). In a polar crystal these are the transverse frequencies.", "Each element's frequency in cm⁻¹, if one of its atoms moved in every primitive cell, all in step, with the other atoms held, as a root mean square over sites and directions: Zn 200, Cr 340 and O 495. The root mean square of all the frequencies at Γ, with the three acoustic ones as zero, is 423 cm⁻¹."]}, "run_times": {"this_calculation": ["Our DFT code, B3LYP DFPT Γ-point phonons with their ground state (28 atoms, 18 k-points, spin-polarised): 29 min on 32 vCPUs (AMD EPYC)."]}}